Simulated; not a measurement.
{"formula": "Y12InGa6", "space_group": "Im-3", "property": "orbital make-up of the electronic states", "method": {"name": "r²SCAN, with Löwdin's projections of the states", "program": "our DFT code", "known_error": "In our tests on 61 crystals, our DFT code and VASP agreed within 0.05 eV on a centre and 1 point on a share nine times in ten, but another choice of orbitals often changes a share by 10 to 60% of itself, and typically moves a centre by 0.1 eV, or by 0.3 for an early metal's d and 0.7 for a metal's p."}, "notes": ["Our DFT code projects the states on free atoms' orbitals, made orthogonal by Löwdin's method, and our own script averages over energy, so counts and shares are approximate.", "A shell's centre is the mean energy of the middle 80% of its filled states, over all its element's atoms, and its marks are the means around their 10% and 90% points. Its count includes its share of the bonds, so a formally empty shell has one too.", "Energies are from the Fermi level, and states are counted down to −17 eV. A shell may have gaps between its marks, so its centre is a mean and needn't be a level. Weight in a distant band can pull a mark far out, and the centre too.", "Densities of states are of both spins, and are converged to about 5%, except beside narrow peaks and in dips. Those at the Fermi level are averaged over about 0.1 eV, so beside a steep edge they take in its tail.", "The rest of the states lies in shells that aren't named, such as most elements' outer s, or in no orbital, as between the atoms. Most metals' empty p shells aren't projected on, so their neighbours' counts and shares take in part of that weight.", "The d shell of Y is wide enough to take in part of the neighbours' states, so its weight in the filled states and at the Fermi level can be too high.", "These states are calculated without spin–orbit coupling, which would split In 5p."], "structure": {"cell": {"a": 10.112}, "sites": [["Y", "24g", 0, 0.1896, 0.2966], ["In", "2a", 0, 0, 0], ["Ga", "12e", 0.1207, 0, 0.5]], "relaxed_in": "r²SCAN", "starting_structure": "a calculated one from the Alexandria database"}, "values": {"filled_shells": {"Y 4d": {"electrons_per_atom": 1.9, "centre_eV": -1.33, "lower_mark_eV": -4.6, "upper_mark_eV": -0.3}, "In 5s": {"electrons_per_atom": 1.2, "centre_eV": -5.69, "lower_mark_eV": -5.9, "upper_mark_eV": -3.9}, "In 5p": {"electrons_per_atom": 2.9, "centre_eV": -1.63, "lower_mark_eV": -3.1, "upper_mark_eV": -0.8}, "Ga 4s": {"electrons_per_atom": 1.1, "centre_eV": -6.28, "lower_mark_eV": -7.8, "upper_mark_eV": -3.6}, "Ga 4p": {"electrons_per_atom": 2.5, "centre_eV": -1.75, "lower_mark_eV": -4.7, "upper_mark_eV": -0.4}}, "states_at_the_fermi_level_per_eV_per_atom": 0.67, "mean_states_per_eV_per_atom_in_ranges_from_the_fermi_level": {"−1.5 to 0 eV": 0.93, "−0.3 to 0 eV": 0.7, "0 to 0.3 eV": 0.59, "0 to 1.5 eV": 0.93}, "shares_at_the_fermi_level_percent": {"Y 4d": 64, "Ga 4p": 29, "In 5p": 2, "the rest": 5}, "states_at_the_fermi_level_per_eV_per_atom_of_its_element": {"Y 4d": 0.68, "In 5s": 0.023, "In 5p": 0.19, "Ga 4s": 0.005, "Ga 4p": 0.61}}, "ground_state": {"method": "r²SCAN", "program": "our DFT code", "energy_above_hull_meV_per_atom": 107, "magnetic_order": "none"}, "notes_on_the_results": {"notes": ["Within 1.5 eV of the Fermi level the density of states, per eV and atom and averaged over about 0.1 eV, is highest (1.51) at +1.25 eV. It stays above half of that from +0.93 to +1.43 eV. Within 1.5 eV of the Fermi level it is lowest (0.50) at −0.10 eV."]}, "run_times": {"this_property": ["Our DFT code, r²SCAN single point with density of states (19 atoms, 5×5×5 k-mesh, 9×9×9 k-mesh for the density of states): 38 s on 16 vCPUs (Intel Xeon)."]}}